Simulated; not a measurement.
{"material": "amorphous SiO₂/largely crystalline HfO₂ with an oxide layer of 75% Zr and 25% Hg", "family": "dipole layers between amorphous silica and largely crystalline hafnia", "design": {"dopant": "Zr", "codopant": "Hg", "share": 25}, "added_cations_1e14_per_cm2": {"Hg": 1.81, "Zr": 5.44}, "method": "Learned potentials made this structure. NEP89 quenched the two films, and PET-MAD relaxed them, and then, with every mass set to 25 u, melted the middle of the stack at 5000 K, held it at 3200 K for 4.5 ps, cooled it to 1400 K in 9 ps and then to 100 K, and relaxed it. r²SCAN at 500 eV (PAW, Γ point, dipole correction) then relaxed it for up to 12 steps, towards 0.12 eV/Å. Atoms tagged 0 stayed where the potentials put them, and those tagged 2 moved as one body. The undoped stacks' and crystalline oxides' values were calculated beforehand in the DFT code, with the same PAW files. A threshold shift is the vacuum step of a blank, which is the same stack with a layer of HfO₂, less this stack's.", "check_against_measurements": "This method missed its check: for six elements, differences between mean shifts were 0.32 V off, where 0.25 was allowed and predicting no change gives 0.44. That supports a large change's direction, and not its size. The other quantities are unchecked. No measured shift was compared for Hg. No measured shift was compared for Zr.", "limits": "There is no silicon channel, gate metal or fixed charge, and the layer was put at the interface by hand. The potentials have no explicit long-range electrostatics. PET-MAD's energies favour large dipoles more than r²SCAN's do, so it probably exaggerates differences between layers. The slab's free faces can set its gap. The melt's height is fixed by an assumed volume for each oxide, which the added thickness mostly repeats.", "note": "This is one small glass. Its step scatters from glass to glass by 0.6 to 1.2 V, depending on the layer, so only the mean of many is a prediction. A state's shares are as the DFT code divides it among the atoms, and another division would give other shares.", "zero_of_the_shifts": "The blank only adds HfO₂ to HfO₂, which should shift nothing, yet its vacuum step lies 0.26 ± 0.05 V from that of the stack with no layer, for an unknown cause. So the zero of these shifts is unsure by about that much, and those from the blank were mostly more negative than the measured ones.", "threshold_shift_of_all_cells_V": {"mean": -0.465, "standard_error": 0.078, "cells": 104, "mean_from_the_stack_with_no_layer": -0.166}, "r2SCAN": {"vacuum_step_hafnia_less_silica_eV": -1.596, "slab_gap_eV": 4.073, "highest_filled_state_shares": {"O": 0.95, "Si": 0.0, "Hf": 0.05, "Zr": 0.0, "Hg": 0.0}, "lowest_empty_state_shares": {"O": 0.46, "Si": 0.02, "Hf": 0.04, "Zr": 0.18, "Hg": 0.31}, "threshold_shift_V": 0.848, "largest_force_left_eV_per_angstrom": 0.068, "dopants": {"Hg": {"effective_coordination_number": 2.02, "oxygen_bond_angstrom": 1.988, "share_of_its_oxygens_on_Si": 0.25, "share_of_its_oxygens_on_Hf": 0.25}, "Zr": {"effective_coordination_number": 5.29, "oxygen_bond_angstrom": 2.075, "share_of_its_oxygens_on_Si": 0.23, "share_of_its_oxygens_on_Hf": 0.69}}, "Si_O_Si_bridges": 44, "oxygens_on_one_Si": 8, "O_O_bonds": 0}, "structure_from_the_learned_potentials": {"cell_angstrom": [10.5, 10.5, 29.0], "elements": "O Si Si O Si Si O O O O O O O O Si Si O Si O O Si O Si O O O O O O O O O Si Si Si Si O Si O O O O O O O O O Si Si Si O O Si O Si Si Si O O Si O Si O O O O O O O O Si O O O O Hf O Hf Hf O O Hf O O Hf O O O O O O O O O Hf O O O O Hf Hf O Hf Hf Hf O O Hf O Hf O O Hf Hf Hf O Hf O Hf Hf O Hf O O O O O O O O O O O O Hf O O Hf O O Hf Hf O O Zr O Hg O O Zr O O O Zr O O O O O Zr Zr O Hg O O Zr", "tags": "0011110101001001111010101000011110000011100111111000010001011110000010012121122121112112222211121212122112222122222112121111111221211112222112121111111111111111111111", "positions_angstrom": [[3.792, 8.636, 7.591], [7.759, 6.128, 5.858], [9.824, 1.124, 9.367], [5.813, 2.064, 13.263], [0.083, 8.696, 8.88], [3.02, 0.189, 11.979], [2.529, 9.743, 5.662], [4.024, 5.143, 9.767], [0.84, 8.974, 7.466], [9.64, 7.367, 8.906], [9.82, 1.981, 7.994], [0.315, 0.647, 5.974], [1.26, 8.552, 9.962], [5.934, 2.507, 5.568], [5.158, 8.145, 8.333], [5.93, 2.608, 11.754], [0.938, 0.402, 15.103], [3.142, 1.291, 9.037], [4.516, 3.478, 11.659], [5.305, 6.587, 7.95], [10.035, 1.798, 11.648], [7.894, 6.068, 7.469], [5.852, 7.332, 11.104], [7.062, 10.428, 5.522], [6.636, 3.485, 9.211], [6.581, 5.103, 5.41], [7.075, 1.338, 7.72], [5.059, 8.904, 5.285], [7.426, 7.683, 5.449], [4.778, 7.287, 12.373], [4.367, 9.91, 12.396], [5.963, 1.516, 10.523], [7.277, 4.531, 10.285], [0.003, 4.905, 5.997], [1.467, 10.311, 6.747], [2.9, 5.617, 5.791], [6.392, 8.9, 7.59], [5.436, 4.038, 5.876], [5.858, 9.085, 14.355], [5.132, 8.187, 9.916], [8.78, 1.654, 10.553], [0.161, 3.307, 5.844], [8.515, 2.015, 5.671], [0.971, 8.678, 16.525], [1.771, 9.82, 12.691], [0.59, 1.441, 10.41], [2.904, 2.816, 9.563], [0.502, 10.201, 13.663], [6.074, 1.931, 8.91], [7.073, 1.446, 6.102], [10.377, 5.223, 7.596], [4.625, 1.343, 8.3], [3.629, 8.592, 5.956], [8.747, 4.972, 9.738], [6.535, 8.962, 5.951], [9.963, 1.967, 6.374], [4.356, 5.309, 8.215], [10.239, 3.187, 12.406], [9.2, 5.596, 5.276], [3.328, 3.952, 10.631], [3.084, 0.328, 10.355], [5.421, 8.778, 12.877], [9.663, 10.038, 9.102], [1.372, 5.433, 5.323], [4.016, 4.548, 5.204], [2.956, 5.472, 7.417], [5.168, 4.098, 7.491], [2.117, 0.875, 7.821], [10.008, 0.649, 12.803], [3.246, 7.139, 5.384], [9.157, 5.873, 8.449], [7.166, 3.691, 11.678], [4.324, 7.43, 23.796], [2.747, 4.072, 17.972], [0.827, 10.244, 23.751], [6.016, 10.474, 19.599], [4.418, 9.174, 20.061], [0.826, 3.624, 22.261], [4.327, 8.876, 22.274], [9.823, 5.158, 14.374], [6.078, 5.039, 21.779], [2.355, 5.045, 19.679], [0.483, 6.097, 19.135], [7.824, 3.779, 20.221], [4.325, 3.623, 22.263], [7.762, 9.899, 16.022], [9.506, 0.909, 17.63], [6.078, 10.289, 21.789], [0.825, 4.989, 23.736], [7.824, 10.243, 23.75], [7.828, 4.99, 23.736], [2.576, 5.038, 21.78], [6.189, 3.657, 18.172], [5.819, 1.124, 17.659], [2.598, 0.23, 19.721], [7.823, 2.186, 23.792], [9.16, 3.755, 17.895], [7.823, 7.43, 23.794], [8.176, 6.172, 19.379], [6.075, 6.285, 23.366], [9.621, 0.095, 19.643], [4.324, 2.184, 23.794], [0.826, 8.877, 22.276], [3.018, 4.979, 16.204], [5.799, 10.181, 16.018], [2.576, 2.509, 21.978], [9.576, 7.763, 21.984], [7.826, 8.876, 22.275], [9.574, 10.289, 21.794], [6.277, 4.989, 19.662], [6.075, 7.762, 21.983], [2.575, 10.29, 21.791], [9.575, 6.284, 23.366], [9.574, 1.042, 23.375], [2.575, 6.285, 23.366], [0.845, 9.022, 20.168], [9.585, 4.678, 19.564], [0.826, 2.186, 23.79], [7.831, 2.296, 17.786], [6.075, 1.038, 23.373], [2.808, 1.247, 17.725], [1.02, 7.918, 18.503], [2.564, 9.313, 18.267], [0.82, 1.065, 19.784], [0.847, 3.804, 20.186], [4.043, 0.754, 15.254], [2.534, 4.029, 14.337], [9.575, 2.51, 21.98], [4.33, 10.242, 23.748], [6.733, 8.501, 11.87], [4.327, 4.989, 23.736], [5.883, 6.748, 18.785], [2.824, 6.898, 19.058], [4.366, 1.33, 19.798], [2.533, 10.314, 16.392], [9.576, 5.038, 21.778], [6.074, 2.51, 21.98], [7.824, 3.625, 22.261], [2.576, 7.764, 21.984], [4.322, 4.143, 19.996], [4.37, 2.647, 18.122], [2.576, 1.04, 23.374], [7.701, 9.048, 20.066], [0.826, 7.43, 23.795], [4.057, 2.43, 14.182], [4.202, 6.407, 16.654], [8.622, 3.684, 15.021], [6.139, 9.116, 17.923], [1.299, 6.026, 16.285], [1.028, 4.551, 13.13], [1.12, 6.582, 13.386], [7.557, 2.228, 15.821], [9.619, 8.971, 18.342], [10.451, 6.976, 15.23], [2.103, 4.558, 11.457], [2.873, 1.604, 12.752], [4.304, 3.305, 16.074], [7.789, 1.094, 19.547], [10.162, 8.921, 14.245], [4.333, 7.868, 18.066], [9.629, 9.854, 16.342], [4.123, 9.071, 16.393], [1.189, 7.523, 11.622], [8.957, 7.44, 16.533], [6.542, 5.974, 10.579], [7.783, 7.814, 18.364]]}, "structure_after_r2SCAN": {"cell_angstrom": [10.5, 10.5, 29.0], "elements": "O Si Si O Si Si O O O O O O O O Si Si O Si O O Si O Si O O O O O O O O O Si Si Si Si O Si O O O O O O O O O Si Si Si O O Si O Si Si Si O O Si O Si O O O O O O O O Si O O O O Hf O Hf Hf O O Hf O O Hf O O O O O O O O O Hf O O O O Hf Hf O Hf Hf Hf O O Hf O Hf O O Hf Hf Hf O Hf O Hf Hf O Hf O O O O O O O O O O O O Hf O O Hf O O Hf Hf O O Zr O Hg O O Zr O O O Zr O O O O O Zr Zr O Hg O O Zr", "tags": "0011110101001001111010101000011110000011100111111000010001011110000010012121122121112112222211121212122112222122222112121111111221211112222112121111111111111111111111", "positions_angstrom": [[3.792, 8.636, 7.591], [7.759, 6.128, 5.858], [9.834, 1.077, 9.338], [5.975, 1.972, 13.202], [0.069, 8.676, 8.867], [3.162, 0.063, 11.921], [2.529, 9.743, 5.662], [4.056, 5.1, 9.766], [0.84, 8.974, 7.466], [9.618, 7.361, 8.904], [9.82, 1.981, 7.994], [0.315, 0.647, 5.974], [1.215, 8.506, 9.978], [5.934, 2.507, 5.568], [5.158, 8.145, 8.333], [6.031, 2.553, 11.707], [1.179, 0.142, 15.023], [3.154, 1.246, 9.03], [4.596, 3.38, 11.615], [5.305, 6.587, 7.95], [10.153, 1.601, 11.625], [7.894, 6.068, 7.469], [5.941, 7.304, 11.03], [7.062, 10.428, 5.522], [6.65, 3.46, 9.185], [6.581, 5.103, 5.41], [7.075, 1.338, 7.72], [5.059, 8.904, 5.285], [7.426, 7.683, 5.449], [4.986, 7.279, 12.379], [4.568, 9.894, 12.337], [6.048, 1.458, 10.484], [7.317, 4.496, 10.243], [0.003, 4.905, 5.997], [1.467, 10.311, 6.747], [2.9, 5.617, 5.791], [6.392, 8.9, 7.59], [5.436, 4.038, 5.876], [6.228, 9.072, 14.199], [5.096, 8.145, 9.913], [8.847, 1.55, 10.591], [0.161, 3.307, 5.844], [8.515, 2.015, 5.671], [1.229, 8.363, 16.37], [1.975, 9.603, 12.61], [0.653, 1.304, 10.333], [2.917, 2.756, 9.576], [0.705, 9.974, 13.582], [6.078, 1.912, 8.894], [7.073, 1.446, 6.102], [10.377, 5.223, 7.596], [4.625, 1.343, 8.3], [3.629, 8.592, 5.956], [8.789, 4.931, 9.716], [6.535, 8.962, 5.951], [9.963, 1.967, 6.374], [4.356, 5.309, 8.215], [10.376, 2.962, 12.418], [9.2, 5.596, 5.276], [3.4, 3.882, 10.617], [3.167, 0.227, 10.303], [5.664, 8.781, 12.768], [9.629, 10.004, 9.044], [1.372, 5.433, 5.323], [4.016, 4.548, 5.204], [2.956, 5.472, 7.417], [5.168, 4.098, 7.491], [2.117, 0.875, 7.821], [10.194, 0.415, 12.739], [3.246, 7.139, 5.384], [9.157, 5.873, 8.449], [7.232, 3.67, 11.638], [4.63, 7.027, 23.663], [2.99, 3.72, 17.886], [1.132, 9.841, 23.618], [6.305, 10.112, 19.497], [4.7, 8.798, 19.938], [1.132, 3.221, 22.128], [4.632, 8.473, 22.141], [10.018, 4.893, 14.366], [6.384, 4.636, 21.646], [2.635, 4.707, 19.575], [0.786, 5.751, 19.062], [8.131, 3.392, 20.073], [4.631, 3.22, 22.13], [8.036, 9.597, 16.05], [9.845, 0.602, 17.572], [6.384, 9.886, 21.656], [1.131, 4.587, 23.603], [8.129, 9.841, 23.617], [8.134, 4.588, 23.603], [2.882, 4.635, 21.647], [6.483, 3.327, 18.049], [6.105, 0.812, 17.598], [2.914, -0.171, 19.598], [8.129, 1.783, 23.659], [9.48, 3.405, 17.764], [8.129, 7.028, 23.662], [8.459, 5.798, 19.22], [6.381, 5.883, 23.233], [9.938, -0.295, 19.541], [4.63, 1.781, 23.661], [1.132, 8.475, 22.143], [3.23, 4.675, 16.144], [6.083, 9.941, 15.965], [2.882, 2.106, 21.846], [9.882, 7.36, 21.851], [8.131, 8.474, 22.142], [9.88, 9.887, 21.661], [6.594, 4.648, 19.527], [6.381, 7.36, 21.85], [2.881, 9.887, 21.659], [9.881, 5.882, 23.233], [9.88, 0.64, 23.242], [2.881, 5.883, 23.233], [1.154, 8.614, 20.032], [9.891, 4.327, 19.436], [1.131, 1.783, 23.658], [8.14, 1.955, 17.734], [6.381, 0.636, 23.24], [3.126, 0.884, 17.636], [1.313, 7.541, 18.34], [2.849, 8.939, 18.109], [1.138, 0.662, 19.708], [1.141, 3.438, 20.058], [4.272, 0.474, 15.16], [2.725, 3.771, 14.317], [9.88, 2.108, 21.848], [4.635, 9.839, 23.615], [6.89, 8.49, 11.669], [4.632, 4.587, 23.603], [6.173, 6.386, 18.619], [3.12, 6.534, 18.899], [4.662, 0.961, 19.717], [2.815, 9.99, 16.27], [9.882, 4.635, 21.646], [6.38, 2.108, 21.847], [8.13, 3.222, 22.129], [2.882, 7.361, 21.851], [4.621, 3.767, 19.86], [4.646, 2.336, 18.059], [2.881, 0.638, 23.241], [8.009, 8.656, 19.947], [1.131, 7.027, 23.662], [4.228, 2.18, 14.148], [4.465, 6.086, 16.484], [8.849, 3.387, 14.996], [6.402, 8.78, 17.821], [1.528, 5.764, 16.246], [1.183, 4.29, 13.136], [1.249, 6.344, 13.285], [7.835, 1.871, 15.768], [9.923, 8.624, 18.212], [10.687, 6.728, 15.139], [2.17, 4.472, 11.439], [2.948, 1.457, 12.714], [4.547, 3.016, 16.012], [8.084, 0.702, 19.448], [10.37, 8.686, 14.148], [4.625, 7.516, 17.9], [9.91, 9.586, 16.263], [4.428, 8.766, 16.242], [1.212, 7.34, 11.551], [9.186, 7.118, 16.417], [6.584, 5.939, 10.493], [8.058, 7.468, 18.224]]}, "run_times": ["melt and quench of 2 cells with the learned potential PET-MAD, 64 runs (166 atoms): 2,075 to 6,027 s each on 4 vCPUs (AMD EPYC, Intel Xeon).", "r²SCAN relaxation, 120 runs (166 atoms): 161 to 1,134 s each on 16 vCPUs (AMD EPYC, Intel Xeon).", "HSE06 single point, 3 runs (166 atoms): 475 to 554 s each on 16 vCPUs (AMD EPYC)."]}